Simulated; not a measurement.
{"formula": "C18H18N4NiO6", "space_group": "P-1", "property": "relaxed structure and formation energy", "method": {"name": "r²SCAN+rVV10", "program": "dft", "known_error": "On molecular and organic crystals with hydrogen in our tests, none with a Hubbard U, it put 14 formation energies 0.1 eV per atom below their measured enthalpies, and made volumes 5% too small, on average. Its competing phases and elements may have used one too. Put on one zero, their energies agreed within 0.13 meV per atom in nine of ten, but about one magnetic run in fifty ended in another state."}, "notes": ["The hull is built from a list of measured and predicted phases of these elements, in the same method. Most of those were relaxed by a learned potential and then loosely by DFT, which in a few left the potential's cell as it was.", "In our tests the cohesive energies of 22 transition metals missed by 0.4 eV per atom on average, and a compound carries its elements' errors in proportion.", "The formation energy leaves out zero-point energy, which matters with so much hydrogen, and in our tests those of compounds rich in N–H bonds lay 0.06 to 0.19 eV per atom below their measured enthalpies.", "An organic compound can lie far above the hull and still keep, since its bonds change only over high barriers.", "The groups are judged by their atoms' distances, and leave out bonds to metals.", "A label such as N1 counts that element's sites, in the structure's order.", "The formation energy is relative to N₂ molecules, H₂ molecules, ferromagnetic fcc Ni, graphite and O₂ molecules.", "Our list of phases has no other structure of this formula, so none was compared.", "Without a U, the gap in r²SCAN+rVV10 of a compound with moments on an open d shell can be several times too narrow.", "r²SCAN+rVV10 can choose the wrong magnetic order, or give one to a crystal that really has none."], "caution": "Some of these results are doubtful; see the notes after them.", "structure": {"cell": {"a": 6.868, "b": 8.457, "c": 8.707, "alpha": 99.91, "beta": 113.73, "gamma": 102.8}, "sites": [["N", "2i", 0.1334, 0.9864, 0.2519], ["N", "2i", 0.2656, 0.0645, 0.5415], ["H", "2i", 0.073, 0.6462, 0.0803], ["H", "2i", 0.1658, 0.4438, 0.2519], ["H", "2i", 0.1799, 0.2352, 0.3903], ["H", "2i", 0.2805, 0.9808, 0.909], ["H", "2i", 0.3188, 0.8468, 0.0108], ["H", "2i", 0.3172, 0.5332, 0.575], ["H", "2i", 0.316, 0.1362, 0.6664], ["H", "2i", 0.3782, 0.8254, 0.7348], ["H", "2i", 0.4148, 0.5433, 0.1349], ["Ni", "1a", 0, 0, 0], ["C", "2i", 0.138, 0.6844, 0.2215], ["C", "2i", 0.1703, 0.8488, 0.3116], ["C", "2i", 0.1902, 0.5725, 0.3191], ["C", "2i", 0.1917, 0.1106, 0.3928], ["C", "2i", 0.2544, 0.8971, 0.4952], ["C", "2i", 0.2755, 0.6231, 0.5022], ["C", "2i", 0.31, 0.7864, 0.5937], ["C", "2i", 0.3517, 0.279, 1.0026], ["C", "2i", 0.445, 0.4649, 0.04], ["O", "2i", 0.2004, 0.8805, 0.9299], ["O", "2i", 0.2338, 0.2324, 0.0764], ["O", "2i", 0.3928, 0.1788, 0.9015]], "relaxed_in": "r²SCAN+rVV10", "before_relaxation": {"source": "a measured one from the Crystallography Open Database", "space_group": "P-1", "cell": {"a": 7.065, "b": 8.484, "c": 8.662, "alpha": 98.47, "beta": 112.68, "gamma": 103.1}, "sites": [["N", "2i", 0.1318, 0.984, 0.2531], ["N", "2i", 0.2654, 0.0579, 0.5396], ["H", "2i", 0.0788, 0.6519, 0.1074], ["H", "2i", 0.1671, 0.4624, 0.2694], ["H", "2i", 0.1834, 0.2123, 0.3889], ["H", "2i", 0.284, 0.966, 0.919], ["H", "2i", 0.295, 0.847, 0], ["H", "2i", 0.3065, 0.5423, 0.5678], ["H", "2i", 0.3118, 0.1199, 0.6427], ["H", "2i", 0.366, 0.8115, 0.7137], ["H", "2i", 0.4129, 0.5319, 0.1126], ["Ni", "1a", 0, 0, 0], ["C", "2i", 0.1353, 0.6839, 0.2276], ["C", "2i", 0.1692, 0.8454, 0.3153], ["C", "2i", 0.1882, 0.5718, 0.3249], ["C", "2i", 0.1916, 0.1049, 0.3925], ["C", "2i", 0.2536, 0.8922, 0.4957], ["C", "2i", 0.273, 0.6205, 0.5056], ["C", "2i", 0.308, 0.7797, 0.5934], ["C", "2i", 0.3476, 0.2784, 0.9984], ["C", "2i", 0.4407, 0.4636, 0.035], ["O", "2i", 0.1993, 0.883, 0.9327], ["O", "2i", 0.2253, 0.2317, 0.0677], ["O", "2i", 0.3944, 0.1821, 0.903]]}}, "values": {"formation_energy_eV_per_atom": -0.339, "energy_above_hull_meV_per_atom": 156, "cohesive_energy_eV_per_atom": 5.06, "band_gap_eV": 2.14, "gap_is_direct": false, "least_direct_gap_eV": 2.28, "density_g_per_cm3": 1.71, "volume_Å3_per_atom": 9.19, "magnetic_order": "ferromagnetic", "kind_of_order_is_decided_in_this_method": false, "net_moment_μB_per_formula_unit": 2.0, "covalent_groups_of_non_metals_per_formula_unit": {"C7H6N2": 2, "H2O": 2, "C4H2O4": 1}, "dimensions_of_bonding": 1, "is_polar": false, "nearest_neighbours_Å": {"H–O": 0.97, "N–H": 1.02, "H–C": 1.08, "C–O": 1.26, "N–C": 1.32, "Ni–O": 2.04}, "neighbours": {"N1": "2 C at 1.32 and 1.39 Å (106° apart) and 1 Ni at 2.04 Å", "N2": "1 H at 1.02 Å and 2 C at 1.35 and 1.38 Å (C–N–C 107°)", "H1, H2, H3, H6, H8 and H9": "1 C at 1.08 Å", "H4": "1 O at 0.99 Å, facing 1 O at 1.71 Å (O–H···O 166°)", "H5": "1 O at 0.97 Å, facing 1 O at 1.89 Å (O–H···O 152°)", "H7": "1 N at 1.02 Å, facing 1 O at 1.84 Å (N–H···O 157°)", "Ni": "4 O (2 at 2.04 and 2 at 2.09 Å) and 2 N at 2.04 Å [NiO₄N₂ octahedron, angles 85 to 95°]", "C1, C3, C6, C7 and C9": "1 H at 1.08 Å and 2 C at 1.33 to 1.48 Å (C–C–C 117 to 123°)", "C2 and C5": "1 N at 1.38 to 1.39 Å and 2 C at 1.39 to 1.41 Å", "C4": "1 H at 1.08 Å and 2 N at 1.32 and 1.35 Å (N–C–N 113°)", "C8": "2 O at 1.26 and 1.27 Å (125° apart) and 1 C at 1.48 Å", "O1": "2 H at 0.97 and 0.99 Å (105° apart) and 1 Ni at 2.09 Å", "O2": "1 C at 1.26 Å and 1 Ni at 2.04 Å (C–O–Ni 126°)", "O3": "1 C at 1.27 Å"}, "lowest_mixture_of_other_formulas": [{"formula": "(NH4)2CO3·H2O", "space_group": "Pnma", "share_of_atoms": 0.362, "formation_energy_eV_per_atom": -0.855, "structure_is_from": "OQMD"}, {"formula": "C", "share_of_atoms": 0.351}, {"formula": "NH3·H2O", "space_group": "Pbca", "share_of_atoms": 0.149, "formation_energy_eV_per_atom": -0.675}, {"formula": "NH4CH2O2N", "space_group": "Ibam", "share_of_atoms": 0.117, "formation_energy_eV_per_atom": -0.731, "structure_is_from": "the Materials Project"}, {"formula": "Ni", "share_of_atoms": 0.021}], "energy_above_that_mixture_meV_per_atom": 156}, "measured": ["Measured at 295 K: a = 7.065 Å, b = 8.484 Å, c = 8.662 Å, α = 98.47°, β = 112.68° and γ = 103.10° (Acta Crystallographica E, 2004; COD 2203886). The relaxed volume is 4.2% smaller. In the measured cell, the relaxed fractional coordinates put every atom but H within 0.08 Å of its measured place, and every H within 0.22 Å. A measured place of H is often rough, above all where it was found with X-rays, which hardly see H and put it too near the atom that it is bonded to.", "Measured: volume 9.58 Å³/atom (295 K, diffraction)."], "notes_on_the_results": {"notes": ["DFT reaches this structure both by itself and after a learned potential has taken the relaxation's first steps. No distortion of lower symmetry was looked for, except any that an order of spins or orbitals brings, so the crystal may be unstable against one.", "Another state ties with parallel spins, which are shown by convention.", "The lowest orders that were compared lie within 1 meV per magnetic atom of each other, so in this method the crystal would order only below about 10 K, if at all, unless other pairs of spins couple more strongly.", "The strongest bonds, judged by their lengths, form chains, and the shortest contact between those is H–O at 1.84 Å. Between atoms other than H it is O–O at 2.79 Å.", "The magnetic order is undecided, since the lowest states are too close to rank with confidence.", "The gap depends on the order: in r²SCAN+rVV10 and on the same k-points, another state, with opposed spins and no net moment, has a gap that is 0.09 eV wider.", "The band gap is indirect, from the zone-boundary point k = (0, 0, 0.5) to the zone-boundary point k = (0.5, 0, 0). Both edges of the gap belong to the majority spin. The least direct gap within one spin lies at the zone-boundary point k = (0.5, −0.5, 0). Here k is in the reciprocal axes of the conventional cell."]}, "run_times": {"relaxation_and_ground_state": ["The learned potential PET-OMat, first guess at the structure, which DFT may not use (47 atoms): 22 s on 4 vCPUs (Intel Xeon).", "r²SCAN+rVV10 single point, 17 runs: from 7 s (47 atoms, 18 k-points, light settings) to 16 s (94 atoms, 8 k-points, spin-polarised, light settings) on 16 vCPUs (AMD EPYC), summing to 3.1 min.", "r²SCAN+rVV10 relaxation, 6 runs (spin-polarised): from 13 s (47 atoms, 24 k-points, 2 steps) to 51 s (94 atoms, 48 k-points, 2 steps) on 16 vCPUs (AMD EPYC), summing to 3.3 min.", "r²SCAN+rVV10 single point with band energies, 2 runs (47 atoms, 96 k-points, spin-polarised): 41 s (bands at 59 k-points) and 66 s (bands at 124 k-points) on 16 vCPUs (AMD EPYC).", "Together these used 2.2 vCPU-hours."]}}